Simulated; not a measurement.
{"series": "A metal's adatom takes a ligand from the terrace and desorbs (the metal and its face: Ni on Ni(111); the element that it takes: Cl; the atoms of that element that it already has: 1; its other ligands, which are O atoms: 0)", "what_changes": "the atoms of that element on the cell's terrace", "about": "These values are gathered from the members' own records, and the series may have further members that aren't given here. A pair of members is compared in the methods that have both. The methods disagree on it if two put it in opposite orders, each by more than any stated margin, and it's otherwise too close to tell if one is within that margin. Signs are counted likewise. A percentage is null where the mean size is within the margin. Agreement between methods doesn't show that they're right.", "quantities": [{"quantity": "the barrier to the ligand's uptake, from the lowest earlier minimum, in eV", "methods_and_checks": ["Plane-wave PAW DFT on slabs in the DFT code, with no zero-point terms. A learned potential proposed the structures, r²SCAN+rVV10 converged them, and any other method is a single point on those. This sort of step hasn't been checked against measurements. In a related check of 14 measured bonds of H, O, Cl and I atoms to metals, r²SCAN+rVV10 overbound by a mean 12% (28% in the four with a halogen), where RPBE erred by 5%. The methods' agreement is therefore also counted without them. Each member's path starts from just one arrangement. So a difference of several tenths of an eV, or as much as a barrier itself, may only reflect the side from which the ligand comes, or a missed path."], "members": [{"member": "1", "note": "Its own record lists a doubt. The barrier counts from before a move of 2.2 Å to the path's start, whose own saddle wasn't located. ", "r²SCAN+rVV10": 0.18, "rev-vdW-DF2": 0.15, "RPBE": 0.16}, {"member": "4", "note": "Its own record lists a doubt. Its saddle is very loose, or another motion's. The barrier's saddle is that of the approach across the terrace, with the new bond's atoms still 3.5 Å apart. Its path ends 0.30 eV above the lowest adsorbed product found.", "r²SCAN+rVV10": 0.11, "rev-vdW-DF2": 0.16, "RPBE": 0.16}], "agreement": {"margin": 0.03, "rev-vdW-DF2 against r²SCAN+rVV10": {"on_each_member's_sign": {"agree": 2, "disagree": 0}, "on_each_pair's_order": {"agree": 0, "disagree": 0, "too_close_to_tell": 1}, "mean_difference": 0.01, "mean_absolute_difference_as_percent_of_the_mean_size": 27.6, "mean_absolute_difference_in_changes_between_members_as_percent_of_their_mean_size": 114.3}, "RPBE against r²SCAN+rVV10": {"on_each_member's_sign": {"agree": 2, "disagree": 0}, "on_each_pair's_order": {"agree": 0, "disagree": 0, "too_close_to_tell": 1}, "mean_difference": 0.015, "mean_absolute_difference_as_percent_of_the_mean_size": 24.1, "mean_absolute_difference_in_changes_between_members_as_percent_of_their_mean_size": 100.0}}}, {"quantity": "the reaction energy of the ligand's uptake, to the lowest adsorbed product found, in eV", "methods_and_checks": ["Plane-wave PAW DFT on slabs in the DFT code, with no zero-point terms. A learned potential proposed the structures, r²SCAN+rVV10 converged them, and any other method is a single point on those. This sort of step hasn't been checked against measurements. In a related check of 14 measured bonds of H, O, Cl and I atoms to metals, r²SCAN+rVV10 overbound by a mean 12% (28% in the four with a halogen), where RPBE erred by 5%. The methods' agreement is therefore also counted without them."], "members": [{"member": "1", "note": "Its own record lists a doubt.", "r²SCAN+rVV10": -0.05, "rev-vdW-DF2": -0.15, "RPBE": -0.21}, {"member": "4", "note": "Its own record lists a doubt.", "r²SCAN+rVV10": -0.4, "rev-vdW-DF2": -0.47, "RPBE": -0.5}], "agreement": {"margin": 0.03, "rev-vdW-DF2 against r²SCAN+rVV10": {"on_each_member's_sign": {"agree": 2, "disagree": 0}, "on_each_pair's_order": {"agree": 1, "disagree": 0}, "mean_difference": -0.085, "mean_absolute_difference_as_percent_of_the_mean_size": 37.8, "mean_absolute_difference_in_changes_between_members_as_percent_of_their_mean_size": 8.6}, "RPBE against r²SCAN+rVV10": {"on_each_member's_sign": {"agree": 2, "disagree": 0}, "on_each_pair's_order": {"agree": 1, "disagree": 0}, "mean_difference": -0.13, "mean_absolute_difference_as_percent_of_the_mean_size": 57.8, "mean_absolute_difference_in_changes_between_members_as_percent_of_their_mean_size": 17.1}}}, {"quantity": "the desorption energy of the lowest adsorbed product found, in eV", "methods_and_checks": ["Plane-wave PAW DFT on slabs in the DFT code, with no zero-point terms. A learned potential proposed the structures, r²SCAN+rVV10 converged them, and any other method is a single point on those. This sort of step hasn't been checked against measurements. In a related check of 14 measured bonds of H, O, Cl and I atoms to metals, r²SCAN+rVV10 overbound by a mean 12% (28% in the four with a halogen), where RPBE erred by 5%. The methods' agreement is therefore also counted without them."], "members": [{"member": "1", "note": "Its own record lists a doubt.", "r²SCAN+rVV10": 3.2, "rev-vdW-DF2": 3.11, "RPBE": 1.85}, {"member": "4", "note": "Its own record lists a doubt.", "r²SCAN+rVV10": 3.09, "rev-vdW-DF2": 3.01, "RPBE": 1.52}], "agreement": {"margin": 0.03, "all methods but RPBE": {"on_each_member's_sign": {"agree": 2, "disagree": 0}, "on_each_pair's_order": {"agree": 1, "disagree": 0}}, "all methods": {"on_each_member's_sign": {"agree": 2, "disagree": 0}, "on_each_pair's_order": {"agree": 1, "disagree": 0}}, "rev-vdW-DF2 against r²SCAN+rVV10": {"on_each_member's_sign": {"agree": 2, "disagree": 0}, "on_each_pair's_order": {"agree": 1, "disagree": 0}, "mean_difference": -0.085, "mean_absolute_difference_as_percent_of_the_mean_size": 2.7, "mean_absolute_difference_in_changes_between_members_as_percent_of_their_mean_size": 9.1}, "RPBE against r²SCAN+rVV10": {"on_each_member's_sign": {"agree": 2, "disagree": 0}, "on_each_pair's_order": {"agree": 1, "disagree": 0}, "mean_difference": -1.46, "mean_absolute_difference_as_percent_of_the_mean_size": 46.4, "mean_absolute_difference_in_changes_between_members_as_percent_of_their_mean_size": 200.0}}}, {"quantity": "the reaction energy, to the product in the gas, in eV", "methods_and_checks": ["Plane-wave PAW DFT on slabs in the DFT code, with no zero-point terms. A learned potential proposed the structures, r²SCAN+rVV10 converged them, and any other method is a single point on those. This sort of step hasn't been checked against measurements. In a related check of 14 measured bonds of H, O, Cl and I atoms to metals, r²SCAN+rVV10 overbound by a mean 12% (28% in the four with a halogen), where RPBE erred by 5%. The methods' agreement is therefore also counted without them."], "members": [{"member": "1", "note": "Its own record lists a doubt.", "r²SCAN+rVV10": 3.14, "rev-vdW-DF2": 2.96, "RPBE": 1.64}, {"member": "4", "note": "Its own record lists a doubt.", "r²SCAN+rVV10": 2.69, "rev-vdW-DF2": 2.55, "RPBE": 1.02}], "agreement": {"margin": 0.03, "all methods but RPBE": {"on_each_member's_sign": {"agree": 2, "disagree": 0}, "on_each_pair's_order": {"agree": 1, "disagree": 0}}, "all methods": {"on_each_member's_sign": {"agree": 2, "disagree": 0}, "on_each_pair's_order": {"agree": 1, "disagree": 0}}, "rev-vdW-DF2 against r²SCAN+rVV10": {"on_each_member's_sign": {"agree": 2, "disagree": 0}, "on_each_pair's_order": {"agree": 1, "disagree": 0}, "mean_difference": -0.16, "mean_absolute_difference_as_percent_of_the_mean_size": 5.5, "mean_absolute_difference_in_changes_between_members_as_percent_of_their_mean_size": 8.9}, "RPBE against r²SCAN+rVV10": {"on_each_member's_sign": {"agree": 2, "disagree": 0}, "on_each_pair's_order": {"agree": 1, "disagree": 0}, "mean_difference": -1.58, "mean_absolute_difference_as_percent_of_the_mean_size": 54.4, "mean_absolute_difference_in_changes_between_members_as_percent_of_their_mean_size": 37.8}}}]}